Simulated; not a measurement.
{"formula": "Ca3SeO6", "space_group": "R-3", "property": "phonon spectrum", "method": {"name": "harmonic phonons by finite displacements in r²SCAN", "program": "The DFT code for the forces and phonopy 4.13 for the interpolation, with our own scripts for the force constants and sums", "known_error": "In our tests of r²SCAN on insulators without moments, the highest optical frequency at Γ, without any longitudinal shift, was typically 1.3% from the measured one (91 crystals) and the entropy at 298 K 1.2% (62), with nine in ten within about 6 and 4%, but one soft polar mode was 30% too low."}, "notes": ["The force constants are from frozen waves at 4 distinct wavevectors, on a superlattice that is at least 12 Å across.", "The LO–TO splitting is from Born charges and ε∞ found by perturbation theory with r²SCAN.", "The sums over the modes are given whether or not the crystal survives to each temperature, and leave out anharmonicity and thermal expansion.", "An instability between the calculated wavevectors could be missed, as could a weak one to a uniform strain.", "The Debye temperature is that of a Debye spectrum with the same mean frequency, and can lie far from the usual one, which rests on the sound waves.", "The dispersion's lines are in the reciprocal axes of the conventional cell, and run from Γ up to the wave that doubles the primitive cell. A point with * is interpolated, which is least sure for the lowest branches, and can make a real mode imaginary. At ζ = 0 the longitudinal modes have their shift for that direction.", "Wavevectors q are in the reciprocal axes of the conventional cell.", "The remaining notes are on the crystal's structure and ground state.", "The gap in r²SCAN is typically 20 to 30% too narrow, by our tests."], "values": {"has_imaginary_modes": false, "highest_frequency_cm-1": 708, "optical_frequencies_at_gamma_cm-1": [145, 153, 153, 186, 186, 190, 193, 193, 202, 213, 220, 220, 227, 232, 232, 255, 259, 259, 265, 265, 287, 287, 291, 291, 316, 316, 333, 360, 360, 381, 381, 382, 404, 458, 458, 459, 472, 472, 472, 483, 508, 508, 512, 512, 513, 532, 539, 539, 583, 583, 597, 597, 603, 603, 604, 690, 701], "frequencies_at_zone_boundary_cm-1": {"q = (1/2, 0, 1/2)": [88, 89, 104, 110, 143, 156, 170, 171, 178, 189, 199, 199, 210, 218, 220, 226, 235, 237, 257, 258, 260, 266, 267, 278, 286, 289, 300, 312, 330, 330, 360, 365, 377, 384, 389, 404, 457, 462, 469, 472, 473, 484, 497, 499, 505, 515, 521, 525, 536, 560, 565, 568, 586, 594, 603, 603, 653, 664, 696, 704], "q = (0, 1/2, 1)": [103, 114, 121, 122, 127, 132, 155, 177, 186, 186, 194, 210, 210, 218, 220, 234, 239, 245, 247, 253, 261, 262, 272, 280, 286, 293, 295, 309, 313, 319, 355, 359, 375, 380, 389, 406, 461, 463, 470, 474, 476, 485, 492, 494, 501, 511, 522, 528, 546, 556, 571, 581, 588, 594, 595, 608, 649, 668, 696, 706], "q = (0, 0, 3/2)": [121, 121, 123, 123, 133, 168, 169, 170, 170, 179, 179, 199, 210, 210, 240, 240, 247, 248, 249, 249, 259, 259, 269, 281, 281, 290, 290, 300, 318, 320, 355, 355, 375, 375, 398, 407, 459, 460, 460, 467, 472, 472, 508, 508, 508, 508, 517, 532, 564, 564, 566, 566, 577, 617, 617, 633, 633, 638, 698, 708]}, "dispersion_cm-1": {"(ζ, 0, 0)": {"ζ = 0": [0, 0, 0, 145, 153, 153, 186, 188, 190, 193, 193, 202, 213, 220, 220, 227, 232, 232, 255, 259, 259, 265, 273, 287, 291, 291, 316, 316, 320, 333, 360, 365, 381, 381, 382, 404, 458, 459, 472, 472, 472, 483, 503, 508, 512, 512, 513, 532, 539, 539, 557, 583, 597, 597, 600, 603, 604, 690, 696, 701], "ζ = 3/4*": [98, 103, 112, 126, 143, 149, 166, 170, 175, 182, 195, 202, 204, 213, 227, 229, 240, 248, 251, 253, 262, 264, 269, 283, 284, 290, 297, 308, 319, 324, 356, 359, 376, 380, 393, 406, 458, 461, 467, 471, 475, 478, 496, 501, 508, 512, 519, 524, 543, 563, 569, 575, 583, 597, 606, 614, 648, 657, 697, 706], "ζ = 3/2": [103, 114, 121, 122, 127, 132, 155, 177, 186, 186, 194, 210, 210, 218, 220, 234, 239, 245, 247, 253, 261, 262, 272, 280, 286, 293, 295, 309, 313, 319, 355, 359, 375, 380, 389, 406, 461, 463, 470, 474, 476, 485, 492, 494, 501, 511, 522, 528, 546, 556, 571, 581, 588, 594, 595, 608, 649, 668, 696, 706]}, "(ζ, ζ, 0)": {"ζ = 0": [0, 0, 0, 145, 153, 153, 186, 188, 190, 193, 193, 202, 213, 220, 220, 227, 232, 232, 255, 259, 259, 265, 273, 287, 291, 291, 316, 316, 320, 333, 360, 365, 381, 381, 382, 404, 458, 459, 472, 472, 472, 483, 503, 508, 512, 512, 513, 532, 539, 539, 557, 583, 597, 597, 600, 603, 604, 690, 696, 701], "ζ = 1/3*": [82, 93, 121, 131, 141, 149, 155, 166, 183, 191, 198, 202, 209, 214, 218, 229, 238, 241, 255, 255, 259, 267, 275, 279, 282, 293, 299, 310, 319, 326, 359, 361, 376, 382, 390, 405, 460, 461, 467, 473, 475, 487, 490, 494, 505, 513, 521, 527, 544, 554, 568, 576, 589, 596, 597, 608, 641, 673, 696, 705], "ζ = 1/2": [103, 114, 121, 122, 127, 132, 155, 177, 186, 186, 194, 210, 210, 218, 220, 234, 239, 245, 247, 253, 261, 262, 272, 280, 286, 293, 295, 309, 313, 319, 355, 359, 375, 380, 389, 406, 461, 463, 470, 474, 476, 485, 492, 494, 501, 511, 522, 528, 546, 556, 571, 581, 588, 594, 595, 608, 649, 668, 696, 706]}, "(0, 0, ζ)": {"ζ = 0": [0, 0, 0, 147, 153, 153, 186, 186, 190, 193, 193, 202, 213, 220, 220, 227, 232, 232, 259, 259, 265, 265, 270, 287, 287, 291, 316, 316, 324, 333, 360, 360, 381, 381, 383, 406, 458, 458, 472, 472, 472, 483, 508, 508, 509, 512, 512, 513, 539, 539, 579, 583, 583, 597, 597, 603, 603, 690, 697, 701], "ζ = 3/4*": [76, 76, 115, 134, 145, 145, 166, 166, 176, 194, 194, 199, 205, 205, 217, 239, 239, 252, 254, 254, 261, 261, 271, 280, 280, 299, 308, 308, 312, 331, 359, 359, 380, 380, 391, 406, 460, 460, 469, 469, 473, 481, 494, 504, 504, 517, 517, 518, 547, 547, 577, 577, 582, 596, 596, 630, 630, 663, 699, 706], "ζ = 3/2": [121, 121, 123, 123, 133, 168, 169, 170, 170, 179, 179, 199, 210, 210, 240, 240, 247, 248, 249, 249, 259, 259, 269, 281, 281, 290, 290, 300, 318, 320, 355, 355, 375, 375, 398, 407, 459, 460, 460, 467, 472, 472, 508, 508, 508, 508, 517, 532, 564, 564, 566, 566, 577, 617, 617, 633, 633, 638, 698, 708]}}, "density_of_states": {"bin_width_cm-1": 40, "percent_of_modes": [0, 1, 4, 6, 8, 10, 11, 8, 4, 6, 2, 9, 9, 5, 8, 3, 2, 4]}, "mean_frequency_cm-1": 368, "mean_frequency_by_element_cm-1": {"Ca": 243, "Se": 320, "O": 438}, "debye_temperature_of_the_mean_frequency_K": 706, "widest_gap_cm-1": 50, "branch_groups": [{"branches": 30, "range_cm-1": [0, 335], "kinetic_energy_percent": {"Ca": 56, "O": 33, "Se": 11}}, {"branches": 2, "range_cm-1": [355, 365], "kinetic_energy_percent": {"O": 86, "Ca": 11}}, {"branches": 4, "range_cm-1": [375, 407], "kinetic_energy_percent": {"O": 89}}, {"branches": 24, "range_cm-1": [457, 708], "kinetic_energy_percent": {"O": 87, "Se": 10}}], "zero_point_energy_meV_per_atom": 68.4, "vibrational_free_energy_meV_per_atom": {"50 K": 68, "100 K": 67, "200 K": 60, "298 K": 46, "600 K": -33, "1000 K": -194}, "vibrational_entropy_J_per_K_mol_atoms": {"50 K": 0.6, "100 K": 3.3, "200 K": 10.5, "298 K": 17.3, "600 K": 32.2, "1000 K": 44.4}, "isochoric_heat_capacity_J_per_K_mol_atoms": {"50 K": 1.7, "100 K": 6.6, "200 K": 14.6, "298 K": 18.9, "600 K": 23.1, "1000 K": 24.3}, "isochoric_specific_heat_at_298_K_J_per_g_K": 0.641, "mean_on_site_force_constant_N_per_m": {"Ca": 158, "Se": 621, "O": 205}, "rms_displacement_along_one_axis_at_298_K_Å": {"Ca": 0.075, "Se": 0.059, "O": 0.081}, "rms_displacement_along_one_axis_at_0_K_Å": {"Ca": 0.045, "Se": 0.032, "O": 0.055}, "rms_displacement_by_axis_at_298_K_Å": {"Ca": {"c": 0.079, "perpendicular to c": 0.073}, "Se": {"c": 0.062, "perpendicular to c": 0.058}, "O": {"c": 0.083, "perpendicular to c": 0.079}}}, "structure": {"cell": {"a": 9.181, "c": 10.778}, "sites": [["Ca", "18f", 0.0391, 0.2689, 0.2072], ["Se", "3a", 0, 0, 0], ["Se", "3b", 0, 0, 0.5], ["O", "18f", 0.026, 0.1716, 0.9016], ["O", "18f", 0.0264, 0.1768, 0.4063]], "relaxed_in": "r²SCAN", "starting_structure": "a calculated one from the Alexandria database"}, "ground_state": {"method": "r²SCAN", "program": "dft", "energy_above_hull_meV_per_atom": 28, "magnetic_order": "none"}, "notes_on_the_results": {"notes": ["The optical frequencies at Γ are without the shift of the longitudinal modes, which takes none above the highest.", "The zone's boundary is listed only where a wave doubles the cell. The softest mode there has 44% of its kinetic energy on Ca, 30% on O and 27% on Se.", "The remaining notes are on the crystal's structure and ground state.", "Another structure of this formula, one built by analogy with a form of Ca₃TeO₆, in space group P2_1/c, lies 18 meV per atom below the crystal."]}, "run_times": {"this_property": ["r²SCAN single point, 96 runs: from 8 s (20 atoms, 72 k-points) to 49 s (40 atoms, 36 k-points) on 16 vCPUs, summing to 30 min.", "r²SCAN DFPT permittivity and Born charges with their ground state (20 atoms, 54 k-points, further k-points of its own for the field's response): 13 s on 16 vCPUs (AMD EPYC).", "phonopy, phonon spectrum and thermal properties from given force constants (20 atoms): 5 s on 4 vCPUs (AMD EPYC).", "phonopy, phonon density of states from given force constants (20 atoms): 3 s on 4 vCPUs (AMD EPYC).", "phonopy, phonon dispersion from given force constants (20 atoms): 2 s on 4 vCPUs (AMD EPYC).", "Together these used 7.9 vCPU-hours."]}}